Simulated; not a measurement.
{"formula": "NaGe", "space_group": "P2_1/c", "property": "relaxed structure and formation energy", "method": {"name": "r²SCAN", "program": "dft", "known_error": "On alloys and other crystals with few anions or none in our tests, it missed measured formation enthalpies by 0.05 eV per atom and volumes by 1.5% on average. Its competing phases and elements may have used any of our builds. Put on one zero, their energies agreed within 0.13 meV per atom in nine of ten, but about one magnetic run in fifty ended in another state."}, "notes": ["The hull is built from a list of measured and predicted phases of these elements, in the same method. Most of those were relaxed by a learned potential and then loosely by DFT, which in a few left the potential's cell as it was.", "A label such as Na1 counts that element's sites, in the structure's order.", "The formation energy is relative to bcc Na and diamond Ge.", "The gap in r²SCAN is typically 20 to 30% too narrow, by our tests."], "structure": {"cell": {"a": 11.763, "b": 6.643, "c": 11.418, "beta": 115.79}, "sites": [["Na", "4e", 0.0931, 0.0697, 0.2332], ["Na", "4e", 0.1409, 0.6446, 0.0502], ["Na", "4e", 0.3955, 0.6874, 0.8969], ["Na", "4e", 0.394, 0.163, 0.7637], ["Ge", "4e", 0.1248, 0.1824, 0.9938], ["Ge", "4e", 0.1946, 0.516, 0.3463], ["Ge", "4e", 0.3261, 0.5329, 0.595], ["Ge", "4e", 0.3225, 0.2073, 0.4753]], "relaxed_in": "r²SCAN", "before_relaxation": {"source": "a calculated one from the Materials Project", "space_group": "P2_1/c", "cell": {"a": 11.683, "b": 6.678, "c": 11.34, "beta": 115.75}, "sites": [["Na", "4e", 0.0946, 0.0717, 0.23], ["Na", "4e", 0.1424, 0.639, 0.0486], ["Na", "4e", 0.3933, 0.6854, 0.8983], ["Na", "4e", 0.3986, 0.1613, 0.7656], ["Ge", "4e", 0.1211, 0.1869, 0.9889], ["Ge", "4e", 0.1947, 0.5138, 0.3448], ["Ge", "4e", 0.3213, 0.53, 0.5964], ["Ge", "4e", 0.324, 0.209, 0.4762]]}}, "values": {"formation_energy_eV_per_atom": -0.212, "energy_above_hull_meV_per_atom": 0, "cohesive_energy_eV_per_atom": 2.69, "band_gap_eV": 1.14, "gap_is_direct": true, "least_direct_gap_eV": 1.14, "density_g_per_cm3": 3.16, "volume_Å3_per_atom": 25.1, "magnetic_order": "none", "dimensions_of_bonding": 3, "is_polar": false, "nearest_neighbours_Å": {"Ge–Ge": 2.53, "Na–Ge": 2.93}, "neighbours": {"Na1": "6 Ge at 3.01 to 3.28 Å and 5 Na at 3.64 to 3.84 Å [1 more Ge at 3.77 Å]", "Na2": "7 Ge at 2.94 to 3.62 Å and 5 Na (2 at 3.56, 2 at 3.70 and 1 at 3.73 Å)", "Na3": "5 Ge at 2.93 to 3.34 Å and 6 Na at 3.50 to 3.80 Å [1 more Ge at 3.97 Å]", "Na4": "6 Ge at 3.01 to 3.48 Å and 6 Na at 3.50 to 3.84 Å", "Ge1 and Ge2": "3 Ge at 2.53 to 2.59 Å and 6 Na at 2.93 to 3.49 Å [more Na from 3.62 Å]", "Ge3": "3 Ge (1 at 2.55, 1 at 2.57 and 1 at 2.58 Å) and 5 Na at 2.94 to 3.34 Å [1 more Na at 3.77 Å]", "Ge4": "3 Ge (1 at 2.53, 1 at 2.55 and 1 at 2.59 Å) and 6 Na (5 at 2.99 to 3.04 and 1 at 3.51 Å)"}, "lowest_mixture_of_other_formulas": [{"formula": "Na11Ge6", "space_group": "Cmcm", "share_of_atoms": 0.531, "formation_energy_eV_per_atom": -0.151, "structure_is_by_analogy": true}, {"formula": "NaGe2", "space_group": "C2/m", "share_of_atoms": 0.469, "formation_energy_eV_per_atom": -0.103, "structure_is_by_analogy": true}], "energy_above_that_mixture_meV_per_atom": -84}, "measured": ["Measured: density 3.09 g/cm³ (monoclinic).", "Measured: density 3.14 g/cm³ (monoclinic, X-ray density)."], "notes_on_the_results": {"notes": ["DFT reaches this structure both by itself and after a learned potential has taken the relaxation's first steps. No distortion of lower symmetry was looked for, except any that an order of spins or orbitals brings, so the crystal may be unstable against one.", "Another structure of this formula, one built by analogy with a form of NaSi, in space group C2/c, lies 2 meV per atom above the crystal, which counts as a tie, and its volume is about 3% smaller.", "The relaxed crystal is itself among the listed phases, one from the Materials Project, and the Materials Project or the COD lists a sample in its space group.", "No moments survive from a start with parallel spins.", "The band gap is direct, at Γ."]}, "run_times": {"relaxation_and_ground_state": ["The learned potential PET-MAD, first guess at the structure, which DFT may not use (32 atoms): 22 s on 4 vCPUs (AMD EPYC).", "r²SCAN single point, 3 runs (32 atoms): from 13 s to 25 s (both of those: 12 k-points, spin-polarised) on 16 vCPUs (AMD EPYC), summing to 56 s.", "r²SCAN relaxation, 2 runs (32 atoms): 7 s (9 k-points, 2 steps) and 49 s (32 k-points, 11 steps) on 16 vCPUs (AMD EPYC).", "r²SCAN single point with band energies, 2 runs (32 atoms, 12 k-points): 18 s (bands at 25 k-points) and 29 s (bands at 46 k-points) on 16 vCPUs (AMD EPYC).", "Together these used 44 vCPU-minutes."]}}